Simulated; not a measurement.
{"formula": "Ca2CoCuN", "space_group": "P4/mmm", "property": "orbital make-up of the electronic states", "method": {"name": "r²SCAN, with Löwdin's projections of the states", "program": "our DFT code", "known_error": "In our tests on 61 crystals, our DFT code and VASP agreed within 0.05 eV on a centre and 1 point on a share nine times in ten, but another choice of orbitals often changes a share by 10 to 60% of itself, and typically moves a centre by 0.1 eV, or by 0.3 for an early metal's d and 0.7 for a metal's p."}, "notes": ["Our DFT code projects the states on free atoms' orbitals, made orthogonal by Löwdin's method, and our own script averages over energy, so counts and shares are approximate.", "A shell's centre is the mean energy of the middle 80% of its filled states, over all its element's atoms, and its marks are the means around their 10% and 90% points. Its count includes its share of the bonds, so a formally empty shell has one too.", "What a shell has below the lowest energy that is counted, as in the 2s bands of N, O and F, is left out, so its count can be short.", "Energies are from the Fermi level, and states are counted down to −12 eV. A shell may have gaps between its marks, so its centre is a mean and needn't be a level. Weight in a distant band can pull a mark far out, and the centre too.", "Densities of states are of both spins, and are converged to about 5%, except beside narrow peaks and in dips. Those at the Fermi level are averaged over about 0.1 eV, so beside a steep edge they take in its tail.", "The rest of the states lies in shells that aren't named, such as most elements' outer s, or in no orbital, as between the atoms. Most metals' empty p shells aren't projected on, so their neighbours' counts and shares take in part of that weight.", "The empty d shell of Ca is projected on for the shares, and not for the counts.", "The d shell of Ca is wide enough to take in part of the neighbours' states, so its weight at the Fermi level can be too high.", "The remaining notes are on the crystal's structure and ground state.", "r²SCAN can give a metal moments that are too large, or that the real one lacks, and can choose the wrong order.", "r²SCAN puts the magnetic metals Cr, Fe and Co too low in energy beside many of their compounds, so this crystal's energy above the hull may be too high."], "structure": {"cell": {"a": 4.977, "c": 3.526}, "sites": [["Ca", "2e", 0, 0.5, 0.5], ["Co", "1a", 0, 0, 0], ["Cu", "1c", 0.5, 0.5, 0], ["N", "1b", 0, 0, 0.5]], "relaxed_in": "r²SCAN", "starting_structure": "a calculated one from the Alexandria database"}, "values": {"filled_shells": {"Co 3d": {"electrons_per_atom": 7.7, "centre_eV": -2.35, "lower_mark_eV": -5.3, "upper_mark_eV": -1.0}, "Cu 3d": {"electrons_per_atom": 9.9, "centre_eV": -2.81, "lower_mark_eV": -3.1, "upper_mark_eV": -2.4}, "N 2p": {"electrons_per_atom": 4.5, "centre_eV": -4.54, "lower_mark_eV": -6.4, "upper_mark_eV": -2.2}}, "states_at_the_fermi_level_per_eV_per_atom": 0.41, "mean_states_per_eV_per_atom_in_ranges_from_the_fermi_level": {"−1.5 to 0 eV": 0.45, "−0.3 to 0 eV": 0.43, "0 to 0.3 eV": 0.46, "0 to 1.5 eV": 0.61}, "shares_at_the_fermi_level_percent": {"Ca 3d": 41, "Co 3d": 25, "N 2p": 5, "Cu 3d": 2, "the rest": 27}, "states_at_the_fermi_level_per_eV_per_atom_of_its_element": {"Ca 3d": 0.42, "Co 3d": 0.52, "Cu 3d": 0.041, "N 2p": 0.097}}, "ground_state": {"method": "r²SCAN", "program": "our DFT code", "energy_above_hull_meV_per_atom": 138, "magnetic_order": "antiferromagnetic"}, "notes_on_the_results": {"notes": ["Within 1.5 eV of the Fermi level the density of states, per eV and atom and averaged over about 0.1 eV, is highest (1.30) at −1.15 eV. It stays above half of that from −1.28 to −1.02 eV. Within 1.5 eV of the Fermi level it is lowest (0.23) at −0.50 eV."]}, "run_times": {"this_property": ["Our DFT code, r²SCAN single point with density of states, 2 runs (10 atoms, 245 k-points, 1,690-point k-mesh for the density of states, spin-polarised): 31 to 32 s each on 16 vCPUs (AMD EPYC).", "Of these, the runs added for the analysis of the shells (methods run: r²SCAN) used 8.3 vCPU-minutes.", "Of these, the runs added for the analysis of the Fermi level (methods run: r²SCAN) used 8.5 vCPU-minutes.", "A calculation may also rest on runs that weren't added for it."]}}